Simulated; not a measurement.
{"formula": "ZrGeTeSe3", "space_group": "Cmc2_1", "property": "Bader charges", "method": {"name": "r²SCAN+rVV10, with Bader's analysis of the density", "program": "our DFT code", "known_error": "In our tests on over 100 crystals, our DFT code's and VASP's mean charges of an element differed by 0.01 e in the median, and by about 0.3 e at most, in perchlorates, where our DFT code's match a calculation with all the electrons."}, "notes": ["Sites are numbered by element in the order of the structure's list, and are given only where an element's atoms differ by 0.05 e or more.", "A Bader charge is not an oxidation state: in a salt it's usually smaller, and in an alloy it also counts how the atoms share the space.", "Our own script averages the atoms' charges, and gives any maximum of the density on a bond between two like atoms of a non-metal or metalloid to those atoms.", "The values leave out spin–orbit coupling.", "The remaining notes are on the crystal's structure and ground state.", "Without spin–orbit coupling, a narrow gap in r²SCAN+rVV10 of a compound of Sb, Te, Hg or Tl can be too wide as well as too narrow."], "values": {"mean_charges_e": {"Zr": 1.84, "Ge": 0.58, "Te": -0.16, "Se": -0.75}, "charges_of_unlike_sites_e": {"Se1": -0.71, "Se2": -0.89, "Se3": -0.66}, "mean_basin_volumes_Å3": {"Zr": 13.6, "Ge": 17.8, "Te": 34.5, "Se": 29.0}}, "structure": {"cell": {"a": 3.804, "b": 15.383, "c": 10.462}, "sites": [["Zr", "4a", 0, 0.1511, 0], ["Ge", "4a", 0, 0.2743, 0.2037], ["Te", "4a", 0, 0.4945, 0.4735], ["Se", "4a", 0, 0.1233, 0.7315], ["Se", "4a", 0, 0.2285, 0.4286], ["Se", "4a", 0, 0.4026, 0.6769]], "relaxed_in": "r²SCAN+rVV10", "starting_structure": "a calculated one from the Open Quantum Materials Database"}, "ground_state": {"method": "r²SCAN+rVV10", "program": "our DFT code", "energy_above_hull_meV_per_atom": 21, "magnetic_order": "none"}, "run_times": {"this_property": ["Our DFT code, r²SCAN+rVV10 single point with Bader charges (12 atoms, 120 k-points): 53 s on 4 vCPUs (AMD EPYC)."]}}